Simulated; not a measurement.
{"step": "Co(CH2CHCH2)(CO)3* → Co(CO)3* + CH2CHCH2*", "face": "Co(0001)", "about": "Part of a network of reactions for the thermal atomic layer deposition of Co on itself. The slab was cut from the crystal at rev-vdW-DF2's lattice (a = 2.478, c = 4.003 Å), and is 6.0 Å thick, with its lowest 50% of atoms held. It's a magnet in rev-vdW-DF2, with up to 1.7 μB on an atom, and the learned potentials that proposed its structures take no spin. In rev-vdW-DF2's tests of this slab with Cl, CO and an adatom, a finer k-mesh than the energies' moved an energy of adsorption by up to 0.02 eV (1.2%), a wider cell (where the site was the same) by 0.01 eV (0.7%), and more held layers by 0.02 eV (0.9%), where the percentages are of those energies' mean size. r²SCAN+rVV10 makes the clean slab a stronger magnet than rev-vdW-DF2 does (1.80 μB an atom against 1.67), and can stand apart on it: counted from CH₄ and H₂, it puts a C atom 0.67 eV higher, against at most 0.13 on the pure metals without spin.", "method": "Plane-wave PAW DFT in our DFT code. rev-vdW-DF2 made the structures and vibrations, from starts that learned potentials proposed, and r²SCAN+rVV10, optB88-vdW and RPBE are single points on those structures. optB88-vdW is close kin to rev-vdW-DF2, so their agreement shows little, and RPBE has no dispersion, so it binds large fragments too weakly. A star marks what is adsorbed. Each fragment is alone in its cell on a clean face, where a film that grows is crowded and rough. Energies are electronic, with no zero-point energy unless they say so. The slab is Co100, with its lowest 50 atoms held, in a cell of 1.33 nm² by 22.5 Å, with a dipole correction. Its k-mesh is 2×2 shifted for structures and 2×2 shifted for energies, which are extrapolated from a Gaussian smearing of 0.2 eV. Each energy had a search for lower electronic states. rev-vdW-DF2's also tested for a magnet, and the other methods have spin only where it found one. Wavenumbers are with the slab held still, so by the reduced mass the stretch of a bond to one of its atoms is too low, by up to about half where that atom is much the lighter. Reactants and products are each at their lowest found, and apart, from runs that aren't among those timed here. For a metal complex that any cycle doses, a whole silane, H2, O2, O3 and N2O, that is only among the forms in which it lands from the gas. Free molecules and solids were relaxed in rev-vdW-DF2 too, in cells and meshes of their own, and each method has one cutoff for them and the slab. Atoms count as bonded within 1.22 times the sum of their covalent radii plus 0.1 Å, and hollows of different stacking aren't told apart.", "search": "The learned potential PET-MAD began 32 scans, and refined the lowest, which it also tried at 24 other places. Another learned potential climbed from 32 copies of the lowest tops. DFT tried 4 of the lowest paths, and a lower one may exist. Moves between sites and conformers are taken to be faster than the step. One calculator jumped between all these structures, which is the likely cause of any warning on its trajectory's energy.", "known_errors": ["Against 15 barriers of small molecules on Ru, Rh, Ir and NiAl, derived from measurements (three are those of functionals that match molecular beams, one of them RPBE), the mean absolute error was 0.41 eV (46% of the mean size) in rev-vdW-DF2, 0.50 (55%) in r²SCAN+rVV10, 0.35 (39%) in optB88-vdW and 0.16 (18%) in RPBE. On average rev-vdW-DF2 put the 7 from the gas 0.56 eV (77%) too low, the 5 splittings on the surface 0.29 eV (31%) too low and the 3 recombinations 0.28 eV (22%) too high. In rev-vdW-DF2, 29 differences between them of over 0.2 eV (0.87 on average) were 58% off, and 86% had the right sign. So rev-vdW-DF2 missed our pass mark (0.2 eV and 25%, with differences under 50% off and 85% right in sign). RPBE met it. Trends between faces are barely tested. No measured case had a halogen, a precursor or a large ligand, or was on Mo or a silicide.", "In all 26 whole reactions that were checked against tabulated enthalpies (of metal halides, carbonyls and RuO₄), all four methods put the way from the gaseous precursor to the film too far uphill, by a mean 1.6 to 1.9 eV a molecule (47% to 57% of the mean size). Their spread doesn't show this error, and how it's shared among the steps is unknown.", "A random 162 steps were searched again on PET-MAD alone, about three times as hard and from another seed. In rev-vdW-DF2 its top was over 0.1 eV lower (about 14% of a typical barrier) in 24, and that much higher in 11. Only 10 of the lower ones were converged saddles that lead to the products, and those were at most 0.5 eV lower.", "As a test of the program alone, VASP made r²SCAN+rVV10 single points on the same structures for 1099 steps of smaller fragments without spin. Its barriers differed from our DFT code's by a mean 0.004 eV (0.6% of their mean size), and by at most 0.03."], "outcome": "The top is a saddle that was converged on DFT's forces, with a negative curvature along its mode. DFT relaxations from its two sides gave the structures before and after it. Those could stop at 0.05 eV/Å, so either may be a shelf and no true minimum.", "top_above_the_reactants_eV": {"rev-vdW-DF2": 0.27, "r²SCAN+rVV10": 0.14, "optB88-vdW": 0.27, "RPBE": 0.2, "range": "0.13 eV, 59% of their mean size (0.13 eV without RPBE)"}, "top_above_the_free_molecule_eV": {"rev-vdW-DF2": -2.37, "r²SCAN+rVV10": -2.61, "optB88-vdW": -2.2, "RPBE": -0.02, "range": "2.59 eV, 144% of their mean size (0.41 eV without RPBE)", "signs": "too near zero to tell"}, "reaction_energy_eV": {"rev-vdW-DF2": -0.56, "r²SCAN+rVV10": -0.93, "optB88-vdW": -0.45, "RPBE": -0.43, "range": "0.50 eV, 84% of their mean size (0.48 eV without RPBE)", "signs": "agree"}, "rates": {"about": "By transition-state theory, at kT/h over the highest in free energy of the top and the two sides, with no tunnelling, diffusion or count of equivalent paths. Where two fragments meet, a constant is per site, and is to be multiplied by both coverages. The adsorbate's atoms vibrate harmonically on a rigid slab, with imaginary modes and those under 50 cm⁻¹ raised to that, which understates the entropy of what is loosely bound.", "°C": [200, 300, 400], "forward": {"rev-vdW-DF2_zero_point_change_to_the_top_eV": -0.06, "rev-vdW-DF2_prefactor_over_the_top_at_300_°C_per_s": "1.7e+13", "log10_rate_constant_per_s": {"rev-vdW-DF2": [10.9, 11.4, 11.7], "r²SCAN+rVV10": [12.3, 12.5, 12.7], "optB88-vdW": [11.0, 11.4, 11.7], "RPBE": [11.7, 12.0, 12.2], "range": [1.4, 1.1, 1.0], "range_without_RPBE": [1.4, 1.1, 1.0]}}, "backward": {"rev-vdW-DF2_zero_point_change_to_the_top_eV": 0.03, "rev-vdW-DF2_prefactor_over_the_top_at_300_°C_per_s": "2.0e+13", "log10_rate_constant_per_s": {"rev-vdW-DF2": [4.1, 5.7, 6.9], "r²SCAN+rVV10": [1.5, 3.6, 5.0], "optB88-vdW": [5.3, 6.7, 7.7], "RPBE": [6.3, 7.5, 8.4], "range": [4.8, 3.9, 3.4], "range_without_RPBE": [3.8, 3.1, 2.7]}}, "from_the_gas": {"about": "Of an ideal gas that is trapped at every collision, and then either leaves or takes this step, on 15 sites a nm².", "collisions_per_site_and_s_at_10_Pa": [6000.0, 5400.0, 5000.0], "log10_chance_per_collision": {"rev-vdW-DF2": [0.0, 0.0, 0.0], "r²SCAN+rVV10": [0.0, 0.0, 0.0], "optB88-vdW": [0.0, 0.0, 0.0], "RPBE": [-4.4, -4.6, -4.7], "range": [4.4, 4.6, 4.7], "range_without_RPBE": [0.0, 0.0, 0.0]}}}, "in_rev-vdW-DF2": {"apart": {"Co(CH2CHCH2)(CO)3*": "Co to 3 Co; C to 1 Co; C to 3 Co (×3); O to 1 Co", "Co(CO)3*": "Co to 3 Co; C to 3 Co (×2); C to 1 Co", "CH2CHCH2*": "C to 3 Co (×2); C to 1 Co"}, "along_the_path": {"before": {"eV_against_the_top_on_the_structures_mesh": -0.05, "parting_Co1–C2_Å": 2.23, "bonded": "Co to 3 Co; C to 1 Co (×5)"}, "top": {"eV_against_the_top_on_the_structures_mesh": 0.0, "parting_Co1–C2_Å": 2.49, "bonded": "Co to 3 Co; C to 1 Co (×4); C to 2 Co"}, "after": {"eV_against_the_top_on_the_structures_mesh": -0.6, "parting_Co1–C2_Å": 4.57, "bonded": "Co to 3 Co; C to 3 Co (×2); C to 1 Co (×3)"}}, "at_the_top": {"bonds_to_the_slab_Å": {"Co1–Co(s)": [2.39, 2.47, 2.52], "C2–Co(s)": [2.04], "C5–Co(s)": [2.01], "C7–Co(s)": [2.07, 2.33], "C12–Co(s)": [1.88], "C14–Co(s)": [1.88]}, "own_bonds_Å": {"Co1–H4": 1.82, "C2–H4": 1.15, "C2–C5": 1.47, "C5–C7": 1.45, "Co1–C10": 1.76, "C10–O11": 1.15, "Co1–C12": 1.94, "C12–O13": 1.19, "Co1–C14": 1.89, "C14–O15": 1.21}, "bader_charge_e": -1.14, "bader_charges_e": {"Co1": 0.49, "C2": -0.24, "C5": -0.11, "C7": -0.26, "C10": 0.93, "O11": -1.1, "C12": 0.66, "O13": -1.1, "C14": 0.56, "O15": -1.11}, "work_function_eV": {"clean": 5.22, "with_it": 5.12}, "d_band_centre_of_the_bonded_atoms_when_clean_eV": -1.39, "moment_of_the_cell_μB": {"clean": 165.6, "with_it": 163.24}, "largest_move_of_a_slab_atom_Å": 0.12, "wavenumbers_cm-1": "22i 39 47 57 78 86 100 131 173 182 187 209 292 319 331 348 370 381 400 408 434 464 470 519 537 648 708 824 898 949 955 1067 1120 1137 1280 1339 1366 1605 1730 2008 2368 2732 2748 2936 3023", "structure_Å": "Co1 0.00 0.00 2.02; C2 2.17 -1.22 1.87; H3 2.24 -2.32 2.02; H4 1.44 -0.89 2.70; C5 3.47 -0.54 1.98; H6 3.49 0.44 2.45; C7 4.73 -1.24 1.79; H8 5.61 -0.75 2.23; H9 4.72 -2.33 2.02; C10 -0.60 0.28 3.65; O11 -1.04 0.48 4.70; C12 0.69 1.81 1.91; O13 1.15 2.63 2.64; C14 -1.22 -1.41 1.71; O15 -1.89 -2.26 2.25; Co(s) -1.13 -0.62 0.00; Co(s) 1.45 -0.64 0.05; Co(s) 0.17 1.56 0.11; Co(s) 3.91 -0.57 0.01; Co(s) 5.09 -2.74 0.04"}}, "notes": ["Whatever has over nine atoms other than H is in a wider cell than the rest. Each energy is taken against its own cell's clean slab."], "doubts": ["Some of these results are doubtful; see the notes after them."], "notes_on_the_results": {"doubts": ["Co(CH2CHCH2)(CO)3* has a ligand that touches its Co only by another atom than the usual C, which is 2.51 Å away.", "Co(CH2CHCH2)(CO)3* changes the cell's moment by -3.0 μB in rev-vdW-DF2, but by +0.1 in r²SCAN+rVV10, so their magnetic states may differ.", "Co(CO)3* has a ligand that touches its Co only by another atom than the usual C, which is 2.59 Å away.", "Co(CO)3* has a ligand that touches its Co only by another atom than the usual C, which is 2.38 Å away.", "The top changes the cell's moment by -2.4 μB in rev-vdW-DF2, but by +0.9 in r²SCAN+rVV10, so their magnetic states may differ.", "On PET-MAD the molecule broke as it landed in 39 of 112 tries, so it probably also has a faster way to split than this one."]}, "run_times": ["a search for a fragment's poses with the learned potential PET-MAD (115 atoms): 2,451 s on 16 vCPUs (AMD EPYC).", "a search for a step's saddles with the learned potential PET-MAD (115 atoms): 4,545 s on 16 vCPUs (AMD EPYC).", "rev-vdW-DF2 search for a saddle and its ends in our DFT code, with the learned potential PET-MAD choosing the steps, 2 runs (115 atoms): 2,336 to 14,763 s each on 16 vCPUs (AMD EPYC, Intel Xeon).", "rev-vdW-DF2 relaxation of a slab in our DFT code (100 atoms): 225 s on 16 vCPUs (AMD EPYC).", "rev-vdW-DF2 single point on a slab in our DFT code, with a search for lower electronic states, 3 runs (100 to 115 atoms): 259 to 434 s each on 16 vCPUs (AMD EPYC, Intel Xeon).", "r²SCAN+rVV10 single point on a slab in our DFT code, with a search for lower electronic states, 2 runs (100 to 115 atoms): 455 to 2,371 s each on 16 vCPUs (AMD EPYC, Intel Xeon).", "optB88-vdW single point on a slab in our DFT code, with a search for lower electronic states, 2 runs (100 to 115 atoms): 285 to 414 s each on 16 vCPUs (AMD EPYC).", "RPBE single point on a slab in our DFT code, with a search for lower electronic states, 2 runs (100 to 115 atoms): 281 to 334 s each on 16 vCPUs (AMD EPYC).", "searches for saddles and their ends with a learned potential, and not DFT (115 atoms): 35 s on one shared H100.", "rev-vdW-DF2 force constants of an adsorbate by finite differences in our DFT code, 3 runs (115 atoms): 1,854 to 2,366 s each on 16 vCPUs (AMD EPYC)."]}